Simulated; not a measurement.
{"series": "A free film of a compound in the phase tetragonal (P4₂/nmc) with (112) faces, 8 layers of cations thick, at its crystal's own lattice, with 1 × (HF taken up) on each face of the cell", "what_changes": "the compound", "about": "These values are gathered from the members' own records, and the series may have further members that aren't given here. A pair of members is compared in the methods that have both. The methods disagree on it if two put it in opposite orders, each by more than any stated margin, and it's otherwise too close to tell if one is within that margin. Signs are counted likewise. A percentage is null where the mean size is within the margin. Agreement between methods doesn't show that they're right.", "quantities": [{"quantity": "the mean surface energy of its two faces, against free HF at 0 K, in J/m²", "methods_and_checks": ["Single points, in VASP unless another code is named, on r²SCAN+rVV10 structures that the learned potential PET-MAD searched, at 0 K with static nuclei. One-shot HSE06 is HSE06's energy and levels on r²SCAN+rVV10's orbitals, without self-consistency. It hasn't been checked against measurements. A search with twice the effort, from another seed, found a lower form, by over 0.02 J/m², in 3 of 34 films with an ending or moved ions that keep their phase. The largest gain was 0.09 J/m², or 8% of their mean surface energy. The records give the forms so found, but a film with no such start may have missed as much."], "members": [{"member": "HfO2", "note": "A film that we count as having left this phase is 0.21 J/m² lower in r²SCAN+rVV10. Any faces with which it leaves its phase are passed over, so its faces needn't be those that it has at other thicknesses. The bare film that its change counts from is only metastable, 0.30 J/m² over one that has left the phase, in r²SCAN+rVV10.", "r²SCAN+rVV10": 0.677, "r²SCAN": 0.432, "PBEsol": 0.411, "LDA": 0.568, "one-shot HSE06": 0.328, "HSE06": 0.325}, {"member": "ZrO2", "note": "A film that we count as having left this phase is 0.10 J/m² lower in r²SCAN+rVV10. Any faces with which it leaves its phase are passed over, so its faces needn't be those that it has at other thicknesses. The bare film that its change counts from is only metastable, 0.11 J/m² over one that has left the phase, in r²SCAN+rVV10.", "r²SCAN+rVV10": 0.685, "r²SCAN": 0.463, "PBEsol": 0.423, "LDA": 0.572, "one-shot HSE06": 0.361}, {"member": "Hf0.5Zr0.5O2", "note": "A film that we count as having left this phase is 0.15 J/m² lower in r²SCAN+rVV10. Any faces with which it leaves its phase are passed over, so its faces needn't be those that it has at other thicknesses.", "r²SCAN+rVV10": 0.677, "r²SCAN": 0.445, "PBEsol": 0.415, "LDA": 0.566, "one-shot HSE06": 0.343, "HSE06": 0.342}], "agreement": {"margin": 0.02, "all methods": {"on_each_member's_sign": {"agree": 3, "disagree": 0}, "on_each_pair's_order": {"agree": 0, "disagree": 0, "too_close_to_tell": 3}}, "r²SCAN against r²SCAN+rVV10": {"on_each_member's_sign": {"agree": 3, "disagree": 0}, "on_each_pair's_order": {"agree": 0, "disagree": 0, "too_close_to_tell": 3}, "mean_difference": -0.233, "mean_absolute_difference_as_percent_of_the_mean_size": 34.3, "mean_absolute_difference_in_changes_between_members_as_percent_of_their_mean_size": null}, "PBEsol against r²SCAN+rVV10": {"on_each_member's_sign": {"agree": 3, "disagree": 0}, "on_each_pair's_order": {"agree": 0, "disagree": 0, "too_close_to_tell": 3}, "mean_difference": -0.263, "mean_absolute_difference_as_percent_of_the_mean_size": 38.7, "mean_absolute_difference_in_changes_between_members_as_percent_of_their_mean_size": null}, "LDA against r²SCAN+rVV10": {"on_each_member's_sign": {"agree": 3, "disagree": 0}, "on_each_pair's_order": {"agree": 0, "disagree": 0, "too_close_to_tell": 3}, "mean_difference": -0.111, "mean_absolute_difference_as_percent_of_the_mean_size": 16.3, "mean_absolute_difference_in_changes_between_members_as_percent_of_their_mean_size": null}, "one-shot HSE06 against r²SCAN+rVV10": {"on_each_member's_sign": {"agree": 3, "disagree": 0}, "on_each_pair's_order": {"agree": 0, "disagree": 0, "too_close_to_tell": 3}, "mean_difference": -0.336, "mean_absolute_difference_as_percent_of_the_mean_size": 49.4, "mean_absolute_difference_in_changes_between_members_as_percent_of_their_mean_size": null}, "HSE06 against r²SCAN+rVV10": {"on_each_member's_sign": {"agree": 2, "disagree": 0}, "on_each_pair's_order": {"agree": 0, "disagree": 0, "too_close_to_tell": 1}, "mean_difference": -0.344, "mean_absolute_difference_as_percent_of_the_mean_size": 50.7, "mean_absolute_difference_in_changes_between_members_as_percent_of_their_mean_size": null}}}, {"quantity": "the film's energy over the compound's usual crystal, against free HF at 0 K, in meV per cation", "methods_and_checks": ["Single points, in VASP unless another code is named, on r²SCAN+rVV10 structures that the learned potential PET-MAD searched, at 0 K with static nuclei. One-shot HSE06 is HSE06's energy and levels on r²SCAN+rVV10's orbitals, without self-consistency. It hasn't been checked against measurements. A search with twice the effort, from another seed, found a lower form, by over 0.02 J/m², in 3 of 34 films with an ending or moved ions that keep their phase. The largest gain was 0.09 J/m², or 8% of their mean surface energy. The records give the forms so found, but a film with no such start may have missed as much."], "members": [{"member": "HfO2", "note": "A film that we count as having left this phase is 0.21 J/m² lower in r²SCAN+rVV10. Any faces with which it leaves its phase are passed over, so its faces needn't be those that it has at other thicknesses. The bare film that its change counts from is only metastable, 0.30 J/m² over one that has left the phase, in r²SCAN+rVV10.", "r²SCAN+rVV10": 319.7, "r²SCAN": 270.0, "PBEsol": 251.4, "LDA": 275.7, "one-shot HSE06": 248.6, "HSE06": 247.0}, {"member": "ZrO2", "note": "A film that we count as having left this phase is 0.10 J/m² lower in r²SCAN+rVV10. Any faces with which it leaves its phase are passed over, so its faces needn't be those that it has at other thicknesses. The bare film that its change counts from is only metastable, 0.11 J/m² over one that has left the phase, in r²SCAN+rVV10.", "r²SCAN+rVV10": 258.4, "r²SCAN": 213.4, "PBEsol": 200.7, "LDA": 219.9, "one-shot HSE06": 200.9}, {"member": "Hf0.5Zr0.5O2", "note": "A film that we count as having left this phase is 0.15 J/m² lower in r²SCAN+rVV10. Any faces with which it leaves its phase are passed over, so its faces needn't be those that it has at other thicknesses.", "r²SCAN+rVV10": 288.5, "r²SCAN": 241.3, "PBEsol": 225.4, "LDA": 246.6, "one-shot HSE06": 224.2, "HSE06": 222.6}], "agreement": {"margin": 3.0, "all methods": {"on_each_member's_sign": {"agree": 3, "disagree": 0}, "on_each_pair's_order": {"agree": 3, "disagree": 0}}, "r²SCAN against r²SCAN+rVV10": {"on_each_member's_sign": {"agree": 3, "disagree": 0}, "on_each_pair's_order": {"agree": 3, "disagree": 0}, "mean_difference": -47.3, "mean_absolute_difference_as_percent_of_the_mean_size": 16.4, "mean_absolute_difference_in_changes_between_members_as_percent_of_their_mean_size": 7.7}, "PBEsol against r²SCAN+rVV10": {"on_each_member's_sign": {"agree": 3, "disagree": 0}, "on_each_pair's_order": {"agree": 3, "disagree": 0}, "mean_difference": -63.0, "mean_absolute_difference_as_percent_of_the_mean_size": 21.8, "mean_absolute_difference_in_changes_between_members_as_percent_of_their_mean_size": 17.3}, "LDA against r²SCAN+rVV10": {"on_each_member's_sign": {"agree": 3, "disagree": 0}, "on_each_pair's_order": {"agree": 3, "disagree": 0}, "mean_difference": -41.5, "mean_absolute_difference_as_percent_of_the_mean_size": 14.4, "mean_absolute_difference_in_changes_between_members_as_percent_of_their_mean_size": 9.0}, "one-shot HSE06 against r²SCAN+rVV10": {"on_each_member's_sign": {"agree": 3, "disagree": 0}, "on_each_pair's_order": {"agree": 3, "disagree": 0}, "mean_difference": -64.3, "mean_absolute_difference_as_percent_of_the_mean_size": 22.3, "mean_absolute_difference_in_changes_between_members_as_percent_of_their_mean_size": 22.2}, "HSE06 against r²SCAN+rVV10": {"on_each_member's_sign": {"agree": 2, "disagree": 0}, "on_each_pair's_order": {"agree": 1, "disagree": 0}, "mean_difference": -69.3, "mean_absolute_difference_as_percent_of_the_mean_size": 22.8, "mean_absolute_difference_in_changes_between_members_as_percent_of_their_mean_size": 21.8}}}, {"quantity": "the film's gap, in eV", "methods_and_checks": ["Single points, in VASP unless another code is named, on r²SCAN+rVV10 structures that the learned potential PET-MAD searched, at 0 K with static nuclei. One-shot HSE06 is HSE06's energy and levels on r²SCAN+rVV10's orbitals, without self-consistency. The crystals' ionisation energies in HSE06, one-shot or self-consistent, against 9 from photoemission on oxides and GaN: 7% off on average (our mark is 10%), and 3 are too large in size; the changes between them are 71% off (mark 50%), and 24 of 27 go the right way. This missed our marks. A search with twice the effort, from another seed, found a lower form, by over 0.02 J/m², in 3 of 34 films with an ending or moved ions that keep their phase. The largest gain was 0.09 J/m², or 8% of their mean surface energy. The records give the forms so found, but a film with no such start may have missed as much. With hydrogen on the faces, the levels depend on which of several nearly tied arrangements is lowest. In 33 of our first 94 watered films with several forms, those within 0.1 eV of each other differed by over 0.5 eV in the vacuum's step, and by up to 1.9 eV, or 30% of an ionisation energy. One-shot gaps are wider than self-consistent ones by 10% in TiO2, 32% in CeO2, and within 5% of them in our other compounds that had both."], "members": [{"member": "HfO2", "note": "A film that we count as having left this phase is 0.21 J/m² lower in r²SCAN+rVV10. Any faces with which it leaves its phase are passed over, so its faces needn't be those that it has at other thicknesses. The bare film that its change counts from is only metastable, 0.30 J/m² over one that has left the phase, in r²SCAN+rVV10.", "r²SCAN+rVV10": 4.88, "one-shot HSE06": 6.15, "HSE06": 6.02}, {"member": "ZrO2", "note": "A film that we count as having left this phase is 0.10 J/m² lower in r²SCAN+rVV10. Any faces with which it leaves its phase are passed over, so its faces needn't be those that it has at other thicknesses. The bare film that its change counts from is only metastable, 0.11 J/m² over one that has left the phase, in r²SCAN+rVV10.", "r²SCAN+rVV10": 4.46, "one-shot HSE06": 5.72}, {"member": "Hf0.5Zr0.5O2", "note": "A film that we count as having left this phase is 0.15 J/m² lower in r²SCAN+rVV10. Any faces with which it leaves its phase are passed over, so its faces needn't be those that it has at other thicknesses.", "r²SCAN+rVV10": 4.47, "one-shot HSE06": 5.74, "HSE06": 5.62}], "agreement": {"margin": 0.05, "all methods": {"on_each_member's_sign": {"agree": 3, "disagree": 0}, "on_each_pair's_order": {"agree": 2, "disagree": 0, "too_close_to_tell": 1}}, "one-shot HSE06 against r²SCAN+rVV10": {"on_each_member's_sign": {"agree": 3, "disagree": 0}, "on_each_pair's_order": {"agree": 2, "disagree": 0, "too_close_to_tell": 1}, "mean_difference": 1.27, "mean_absolute_difference_as_percent_of_the_mean_size": 27.5, "mean_absolute_difference_in_changes_between_members_as_percent_of_their_mean_size": 2.4}, "HSE06 against r²SCAN+rVV10": {"on_each_member's_sign": {"agree": 2, "disagree": 0}, "on_each_pair's_order": {"agree": 1, "disagree": 0}, "mean_difference": 1.15, "mean_absolute_difference_as_percent_of_the_mean_size": 24.5, "mean_absolute_difference_in_changes_between_members_as_percent_of_their_mean_size": 2.4}}}, {"quantity": "the crystal's ionisation energy through the film's faces, as their mean, in eV", "methods_and_checks": ["Single points, in VASP unless another code is named, on r²SCAN+rVV10 structures that the learned potential PET-MAD searched, at 0 K with static nuclei. One-shot HSE06 is HSE06's energy and levels on r²SCAN+rVV10's orbitals, without self-consistency. The crystals' ionisation energies in HSE06, one-shot or self-consistent, against 9 from photoemission on oxides and GaN: 7% off on average (our mark is 10%), and 3 are too large in size; the changes between them are 71% off (mark 50%), and 24 of 27 go the right way. This missed our marks. A search with twice the effort, from another seed, found a lower form, by over 0.02 J/m², in 3 of 34 films with an ending or moved ions that keep their phase. The largest gain was 0.09 J/m², or 8% of their mean surface energy. The records give the forms so found, but a film with no such start may have missed as much. With hydrogen on the faces, the levels depend on which of several nearly tied arrangements is lowest. In 33 of our first 94 watered films with several forms, those within 0.1 eV of each other differed by over 0.5 eV in the vacuum's step, and by up to 1.9 eV, or 30% of an ionisation energy. One-shot gaps are wider than self-consistent ones by 10% in TiO2, 32% in CeO2, and within 5% of them in our other compounds that had both."], "members": [{"member": "HfO2", "note": "A film that we count as having left this phase is 0.21 J/m² lower in r²SCAN+rVV10. Any faces with which it leaves its phase are passed over, so its faces needn't be those that it has at other thicknesses. The bare film that its change counts from is only metastable, 0.30 J/m² over one that has left the phase, in r²SCAN+rVV10.", "r²SCAN+rVV10": 8.73, "one-shot HSE06": 9.44, "HSE06": 9.54}, {"member": "ZrO2", "note": "A film that we count as having left this phase is 0.10 J/m² lower in r²SCAN+rVV10. Any faces with which it leaves its phase are passed over, so its faces needn't be those that it has at other thicknesses. The bare film that its change counts from is only metastable, 0.11 J/m² over one that has left the phase, in r²SCAN+rVV10.", "r²SCAN+rVV10": 8.6, "one-shot HSE06": 9.32}, {"member": "Hf0.5Zr0.5O2", "note": "A film that we count as having left this phase is 0.15 J/m² lower in r²SCAN+rVV10. Any faces with which it leaves its phase are passed over, so its faces needn't be those that it has at other thicknesses.", "r²SCAN+rVV10": 8.68, "one-shot HSE06": 9.39, "HSE06": 9.47}], "agreement": {"margin": 0.05, "all methods": {"on_each_member's_sign": {"agree": 3, "disagree": 0}, "on_each_pair's_order": {"agree": 2, "disagree": 0, "too_close_to_tell": 1}}, "one-shot HSE06 against r²SCAN+rVV10": {"on_each_member's_sign": {"agree": 3, "disagree": 0}, "on_each_pair's_order": {"agree": 2, "disagree": 0, "too_close_to_tell": 1}, "mean_difference": 0.713, "mean_absolute_difference_as_percent_of_the_mean_size": 8.2, "mean_absolute_difference_in_changes_between_members_as_percent_of_their_mean_size": 7.7}, "HSE06 against r²SCAN+rVV10": {"on_each_member's_sign": {"agree": 2, "disagree": 0}, "on_each_pair's_order": {"agree": 0, "disagree": 0, "too_close_to_tell": 1}, "mean_difference": 0.8, "mean_absolute_difference_as_percent_of_the_mean_size": 9.2, "mean_absolute_difference_in_changes_between_members_as_percent_of_their_mean_size": 40.0}}}, {"quantity": "the energy of the change from the bare film, against free HF at 0 K, in eV for each (HF taken up)", "methods_and_checks": ["Single points, in VASP unless another code is named, on r²SCAN+rVV10 structures that the learned potential PET-MAD searched, at 0 K with static nuclei. One-shot HSE06 is HSE06's energy and levels on r²SCAN+rVV10's orbitals, without self-consistency. It hasn't been checked against measurements. A search with twice the effort, from another seed, found a lower form, by over 0.02 J/m², in 3 of 34 films with an ending or moved ions that keep their phase. The largest gain was 0.09 J/m², or 8% of their mean surface energy. The records give the forms so found, but a film with no such start may have missed as much."], "members": [{"member": "HfO2", "note": "A film that we count as having left this phase is 0.21 J/m² lower in r²SCAN+rVV10. Any faces with which it leaves its phase are passed over, so its faces needn't be those that it has at other thicknesses. The bare film that its change counts from is only metastable, 0.30 J/m² over one that has left the phase, in r²SCAN+rVV10.", "r²SCAN+rVV10": -3.202, "r²SCAN": -3.183, "PBEsol": -2.934, "LDA": -3.052, "one-shot HSE06": -3.098, "HSE06": -3.091}, {"member": "ZrO2", "note": "A film that we count as having left this phase is 0.10 J/m² lower in r²SCAN+rVV10. Any faces with which it leaves its phase are passed over, so its faces needn't be those that it has at other thicknesses. The bare film that its change counts from is only metastable, 0.11 J/m² over one that has left the phase, in r²SCAN+rVV10.", "r²SCAN+rVV10": -2.826, "r²SCAN": -2.754, "PBEsol": -2.636, "LDA": -2.919, "one-shot HSE06": -2.705}], "agreement": {"margin": 0.03, "all methods": {"on_each_member's_sign": {"agree": 2, "disagree": 0}, "on_each_pair's_order": {"agree": 1, "disagree": 0}}, "r²SCAN against r²SCAN+rVV10": {"on_each_member's_sign": {"agree": 2, "disagree": 0}, "on_each_pair's_order": {"agree": 1, "disagree": 0}, "mean_difference": 0.0455, "mean_absolute_difference_as_percent_of_the_mean_size": 1.5, "mean_absolute_difference_in_changes_between_members_as_percent_of_their_mean_size": 14.1}, "PBEsol against r²SCAN+rVV10": {"on_each_member's_sign": {"agree": 2, "disagree": 0}, "on_each_pair's_order": {"agree": 1, "disagree": 0}, "mean_difference": 0.229, "mean_absolute_difference_as_percent_of_the_mean_size": 7.6, "mean_absolute_difference_in_changes_between_members_as_percent_of_their_mean_size": 20.7}, "LDA against r²SCAN+rVV10": {"on_each_member's_sign": {"agree": 2, "disagree": 0}, "on_each_pair's_order": {"agree": 1, "disagree": 0}, "mean_difference": 0.0285, "mean_absolute_difference_as_percent_of_the_mean_size": 4.0, "mean_absolute_difference_in_changes_between_members_as_percent_of_their_mean_size": 64.6}, "one-shot HSE06 against r²SCAN+rVV10": {"on_each_member's_sign": {"agree": 2, "disagree": 0}, "on_each_pair's_order": {"agree": 1, "disagree": 0}, "mean_difference": 0.113, "mean_absolute_difference_as_percent_of_the_mean_size": 3.7, "mean_absolute_difference_in_changes_between_members_as_percent_of_their_mean_size": 4.5}}}, {"quantity": "the mean surface stress, in N/m", "methods_and_checks": ["Single points, in VASP unless another code is named, on r²SCAN+rVV10 structures that the learned potential PET-MAD searched, at 0 K with static nuclei. One-shot HSE06 is HSE06's energy and levels on r²SCAN+rVV10's orbitals, without self-consistency. It hasn't been checked against measurements. A search with twice the effort, from another seed, found a lower form, by over 0.02 J/m², in 3 of 34 films with an ending or moved ions that keep their phase. The largest gain was 0.09 J/m², or 8% of their mean surface energy. The records give the forms so found, but a film with no such start may have missed as much."], "members": [{"member": "HfO2", "note": "A film that we count as having left this phase is 0.21 J/m² lower in r²SCAN+rVV10. Any faces with which it leaves its phase are passed over, so its faces needn't be those that it has at other thicknesses. The bare film that its change counts from is only metastable, 0.30 J/m² over one that has left the phase, in r²SCAN+rVV10.", "r²SCAN+rVV10": 0.45}, {"member": "ZrO2", "note": "A film that we count as having left this phase is 0.10 J/m² lower in r²SCAN+rVV10. Any faces with which it leaves its phase are passed over, so its faces needn't be those that it has at other thicknesses. The bare film that its change counts from is only metastable, 0.11 J/m² over one that has left the phase, in r²SCAN+rVV10.", "r²SCAN+rVV10": 0.41}, {"member": "Hf0.5Zr0.5O2", "note": "A film that we count as having left this phase is 0.15 J/m² lower in r²SCAN+rVV10. Any faces with which it leaves its phase are passed over, so its faces needn't be those that it has at other thicknesses.", "r²SCAN+rVV10": 0.43}]}]}